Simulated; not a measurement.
{"formula": "SrTaO2N", "space_group": "I4/mcm", "property": "band gap under pressure", "method": {"name": "r²SCAN, from cells of slightly less and more volume with the shape and atoms relaxed, at 0 K", "program": "dft", "known_error": "In our tests of r²SCAN on nine mostly stiff crystals without moments, the gap's dE/d ln V was on average 1.0 eV from the measured one and its dE/dP 7 meV per GPa, though a soft crystal's error per GPa can be many times that."}, "notes": ["The slopes leave out spin–orbit coupling, which can change them.", "The remaining notes are on the crystal's structure and ground state.", "A real form can lie above another if it is made at high pressure or temperature. DFT can also misrank two forms, as r²SCAN puts rutile above anatase, and hcp Co above bcc.", "The gap in r²SCAN is typically 20 to 30% too narrow, by our tests."], "caution": "The crystal's structure or ground state is in some doubt; see the notes after the results.", "structure": {"cell": {"a": 5.621, "c": 8.191}, "sites": [["Sr", "4b", 0, 0.5, 0.25], ["Ta", "4c", 0, 0, 0], ["O", "8h", 0.2026, 0.7026, 0], ["N", "4a", 0, 0, 0.25]], "relaxed_in": "r²SCAN", "starting_structure": "a calculated one from the Materials Project"}, "values": {"gap_slope_with_pressure_meV_per_GPa": 10.0, "gap_slope_with_log_volume_eV": -1.92, "least_direct_gap_slope_with_log_volume_eV": -1.92, "hydrostatic_bulk_modulus_GPa": 192}, "ground_state": {"method": "r²SCAN", "program": "dft", "energy_above_hull_meV_per_atom": 48, "band_gap_eV": 1.2, "band_gap_with_spin_orbit_eV": 1.11, "magnetic_order": "none"}, "notes_on_the_results": {"notes": ["With 2% less and more volume (steps of 0.02 in ln V), and the shape and atoms relaxed, the pressure changes by +4.00 and −3.69 GPa, which is a bulk modulus of 192 GPa. Each 1% of volume changes a by 0.39% and c by 0.21%.", "The r²SCAN gap changes by +39 meV when squeezed and by −38 meV when stretched, so dE/d ln V is −1.92 eV and dE/dP is 10.0 meV per GPa.", "The gap stays direct, so the least direct gap has nearly the same slope.", "The remaining notes are on the crystal's structure and ground state.", "The crystal lies 48 meV per atom above another structure of this formula, one from the Materials Project in space group Pmc2_1."]}, "run_times": {"this_property": ["r²SCAN relaxation in a fixed cell, 5 runs (10 atoms, 7×7×7 k-mesh): from 6 s (1 step) to 9 s (3 steps) on 16 vCPUs (AMD EPYC), summing to 34 s.", "r²SCAN single point with band energies, 3 runs (10 atoms, 75 k-points): from 8 s (bands at 37 k-points) to 10 s (bands at 29 k-points) on 4 vCPUs (AMD EPYC), summing to 27 s.", "Together these used 11 vCPU-minutes."]}}